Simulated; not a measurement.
{"formula": "Mn3Zr3S8", "space_group": "R-3m", "property": "magnetocrystalline anisotropy and orbital moments", "method": {"name": "r²SCAN with spin–orbit coupling, in the projected form, by second variation, summed by tetrahedra", "program": "dft", "known_error": "On 20 ferromagnetic metals in our tests, given their measured structures and orders, it had the measured easy direction for 16 and the anisotropy constant within a factor of two for 10, but another order can reverse its sign. r²SCAN has no unique form for spins that can tilt. On 60 random magnets with small cells, in the DFT code but with smearing, older PAW data and coarser k-meshes, the spin–orbit part in its multicollinear form, which we trust less, differed from the projected form's by a median of 21%, and had the other sign for 6. In the projected form, second variation came within 10% of self-consistent runs for 56 of the 58 of those that had both."}, "notes": ["The anisotropy is for 0 K, and includes the dipolar energy. We haven't tested the orbital moments against measurements.", "The remaining notes are on the crystal's structure and ground state.", "Without a U, r²SCAN can turn an insulating sulfide or selenide with moments into a metal, as r²SCAN did GaV₄S₈ in our tests, though most such metals had no gap in HSE06 either.", "r²SCAN can give a metal moments that are too large, or that the real one lacks, and can choose the wrong order."], "structure": {"cell": {"a": 7.415, "c": 18.555}, "sites": [["Mn", "3a", 0, 0, 0], ["Mn", "6c", 0, 0, 0.3765], ["Zr", "9d", 0.5, 0, 0.5], ["S", "6c", 0, 0, 0.247], ["S", "18h", 0.1587, 0.8413, 0.0846]], "relaxed_in": "r²SCAN", "starting_structure": "a calculated one from the Alexandria database"}, "values": {"anisotropy_constant_MJ_per_m3": 0.0062, "anisotropy_energy_meV_per_magnetic_atom": 0.0038, "easy_axis": "c", "direction_is_clear_of_the_k_point_error": true, "spin_magnetisation_T": 0.14, "orbital_moments_μB": {"spins along c": {"Mn1": 0.004, "Mn2": 0.007, "Zr": -0.007}, "spins along a": {"Mn1": 0.005, "Mn2": 0.006, "Zr": -0.01}}}, "ground_state": {"method": "r²SCAN", "program": "dft", "energy_above_hull_meV_per_atom": 31, "magnetic_order": "ferrimagnetic"}, "notes_on_the_results": {"notes": ["In the calculated order, spins are opposed in all of the Mn1–Mn2 pairs at 4.36 Å and in none of the Mn2–Mn2 pairs at 4.57 Å. An element's sites are numbered as they come in the structure. The real crystal's pattern can be another.", "Spin–orbit coupling is added to the collinear state by second variation. In r²SCAN the spin moments within atomic spheres are Mn1 −4.29, Mn2 4.06, Zr −0.15 μB.", "The easy axis is c. Spins at right angles to it, along a, cost 0.0038 meV per magnetic atom more, so K = 0.0062 MJ/m³, to within about 0.0010 from the k-points and how they are summed.", "In meV per magnetic atom, the energy along a less that along c is made of −0.0205 from spin–orbit coupling in second variation with smearing, +0.0001 from removing the smearing and +0.0242 from the dipolar fields between the atoms (without a sample's shape). Half the change in each element's spin–orbit energy is Mn −0.0053, Zr −0.0156, S +0.0007. That splits what two elements cause together equally between them, and would add up to the first part if second order were exact.", "Orbital moments are means over a site's atoms, projected on orthogonalised (Löwdin) atomic orbitals, in second variation, and positive where parallel to the atom's spin.", "The anisotropy field 2|K|/M would be 0.109 T and the hardness 0.61, but no field, magnetic hardness or energy product is given as a value where μ₀M is under 0.2 T.", "The dipolar part is summed over the spin density of the run without spin–orbit coupling. It leaves out each atom's field on itself, taking an atom to be all the points that lie nearest to it. With touching spheres as the atoms, it would be +0.0235 meV per magnetic atom, in place of +0.0242.", "In its projected form, r²SCAN sees the spin density only along the direction that is being tested, so a tilt of the spins away from that direction has no exchange field.", "The finest k-mesh has 1,000 points. The directions' energies are summed on it by tetrahedra, which have no smearing but converge more slowly with the k-mesh. The density, the spin and orbital moments and the elements' shares have a Gaussian smearing of 0.1 eV. The PAW data and the cutoff, of 528 eV, are the defaults of the DFT code."]}, "run_times": {"this_property": ["r²SCAN single point (14 atoms, 5×5×5 k-mesh, spin-polarised): 28 s on 4 vCPUs (Intel Xeon).", "NumPy and SciPy, dipolar sum over the spin density: 16 s on 4 vCPUs (Intel Xeon).", "r²SCAN single point with force-theorem magnetic anisotropy, continued from the converged state (14 atoms, 5×5×5 k-mesh, 10×10×10 k-mesh for the non-self-consistent bands, spin-polarised): 4.1 min on 4 vCPUs (Intel Xeon).", "Together these used 19 vCPU-minutes."]}}